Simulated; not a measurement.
{"formula": "CuGa2AsTe2", "space_group": "I-4m2", "property": "point defect", "of": {"defect": "Te vacancy"}, "method": {"name": "HSE06 supercell at one k-point, with the atoms held where r²SCAN+rVV10 left them after a search in PBEsol, and corrected for its size", "program": "VASP 6.6.1, with our DFT code for the band gap and the permittivities, our DFT code for the step to the valence-band top, and pydefect 0.10.1 for the correction", "known_error": "Seven anion vacancies' levels were 0.5 eV from measured ones on average. Any check of this hybrid's levels against measurement, here or in the notes, used r²SCAN's step from the supercell's highest filled level to the valence-band top. None was repeated with the hybrid's own step, which is used here. That step is calculated in our DFT code, and is taken to be the same in VASP."}, "notes": ["Only the nearest neighbours are listed, so longer bonds may be left out.", "The remaining notes are on the crystal's structure and ground state.", "The ground state's two gaps alone don't show whether spin–orbit coupling has inverted the bands.", "r²SCAN+rVV10 puts Cu's and Ag's filled d levels too high, so such a compound's gap is typically 0.6 to 1.1 eV too narrow, and can close.", "With spin–orbit coupling a gap in r²SCAN+rVV10 is usually too narrow, unless the bands are inverted, so it needn't be nearer the real one than the gap without."], "caution": "Some of these results are doubtful; see the notes after them.", "structure": {"cell": {"a": 4.141, "c": 17.755}, "sites": [["Cu", "2a", 0, 0, 0], ["Ga", "4e", 0, 0, 0.3266], ["As", "2c", 0, 0.5, 0.25], ["Te", "4f", 0, 0.5, 0.582]], "relaxed_in": "r²SCAN+rVV10", "starting_structure": "a calculated one, made by putting other elements into a structure from the Materials Project or the Crystallography Open Database and relaxing it with the learned potential PET-OMat"}, "values": {"host_band_gap_eV": 0.94, "stable_charges": [0, -2], "transition_levels": [{"charges": "0/-2", "above_valence_band_eV": 0.63, "below_conduction_band_eV": 0.31}]}, "ground_state": {"method": "r²SCAN+rVV10", "program": "our DFT code", "energy_above_hull_meV_per_atom": 17, "magnetic_order": "none"}, "notes_on_the_results": {"notes": ["Charges from +2 to −4 were calculated, in a supercell of 54 atoms whose images lie 12.4 Å apart. There, at one mean-value k-point, away from Γ, VASP relaxed 18 defect structures with PBEsol, and then, with r²SCAN+rVV10, the best at each charge that the defect held. A relaxation stops, often at its first step in the second functional, once it is predicted to gain under 4 meV more in the first or 8 meV in the second, and that gain is counted. One that runs out of steps may have up to 50 meV left. The size correction (after Kumagai and Oba) uses a static permittivity of 12.3 to 12.5 by axis, from our DFT code's perturbation theory with r²SCAN. That functional gives this crystal a direct gap of only 0.42 eV, so the permittivity is a rough one, from a coarse k-mesh that avoids the points of high symmetry.", "VASP then ran HSE06 on four of the defect's structures and on the perfect cell, with the atoms held. Those are the states that were stable in r²SCAN or might become so, and the hybrid hasn't tested any other charge. The valence-band top is the perfect cell's highest level, moved by HSE06's own step from its k-point to the true top, and the gap of 0.9 eV is HSE06's by our DFT code. These values leave out spin–orbit coupling, which narrows the ground state's gap by 0.15 eV. The step from the perfect cell's highest filled level to the valence-band top is 0.23 eV, by two HSE06 runs in our DFT code on r²SCAN+rVV10's structures: the perfect supercell at its one k-point, and the crystal's own cell on a k-mesh. Having only one k-point shifts that level, usually downwards through the exact exchange, and counting the step from it cancels that error.", "As the Fermi level rises through the gap, the defect's charge goes from 0 to −2. (0/−2) lies 0.63 eV above the valence-band top and 0.31 eV below the conduction-band bottom. It takes more than one electron at once (negative U), and there the charge −1 lies 0.15 eV higher. No positive state was found to be stable in the gap.", "Counting from the valence-band top, the study from r²SCAN+rVV10's energies, in the same gap, has (0/−2) at 0.52 eV. Not all of that study's levels are settled.", "At a charge of 0, its 2 nearest Cu (at first 2.53 Å away) move about 0.5 Å outwards, and its 2 nearest Ga (at first 2.63 Å away) move about 0.5 Å inwards. At a charge of −2, one Cu atom nearby moves 1.5 Å towards the site, and then has 1 Cu at 2.42 Å, 2 Ga at 2.48 to 2.65 Å and 1 Te at 2.75 Å, while one other Cu atom moves 1.4 Å towards the site."]}, "run_times": {"this_property": ["Our DFT code, r²SCAN single point, 2 runs (6 atoms): 8 s (64 k-points) and 9 s (243 k-points) on 4 vCPUs (AMD EPYC).", "Our DFT code, r²SCAN single point with band energies, 3 runs (6 atoms): from 9 s (147 k-points, bands at 4 k-points) to 16 s (144 k-points, bands at 87 k-points) on 4 vCPUs (AMD EPYC), summing to 38 s.", "Our DFT code, HSE06 single point with band energies (6 atoms, 147 k-points, bands at 4 k-points): 87 s on 16 vCPUs (AMD EPYC).", "Our DFT code, HSE06 single point (6 atoms, 147 k-points): 37 s on 16 vCPUs (AMD EPYC).", "Our DFT code, r²SCAN DFPT permittivity and Born charges with their ground state (6 atoms, 64 k-points): 4.2 min on 4 vCPUs (AMD EPYC).", "Our DFT code, r²SCAN DFPT Γ-point phonons with their ground state (6 atoms, 64 k-points): 18 min on 4 vCPUs (AMD EPYC).", "pydefect, finite-size charge corrections, 22 runs: 2 to 3 s each on 4 vCPUs, summing to 56 s.", "Our DFT code, HSE06 single point of the perfect supercell for the step to the valence-band top (54 atoms, 1 k-point): 21 s on 16 vCPUs (Intel Xeon).", "Our DFT code, HSE06 single point with band edges for the step to the valence-band top (6 atoms, 108 k-points): 11 s on 16 vCPUs (Intel Xeon).", "Its runs, timed or not, include those on the perfect crystal, and the semilocal search for the defect's structures."]}}